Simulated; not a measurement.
{"formula": "Ba2P2Se6", "space_group": "P2_1/c", "property": "electric field gradients and quadrupole couplings", "method": {"name": "r²SCAN+rVV10", "program": "dft", "known_error": "In our tests on 74 crystals, 83 quadrupole couplings of various elements lay typically 10% from the measured ones, and within 25% four times in five, though small ones can be far off."}, "notes": ["The gradients are for atoms at rest. Vzz is the tensor's principal value of largest size. A coupling is the size of eQVzz/h, for the isotope's tabulated quadrupole moment Q (Stone, IAEA, INDC(NDS)-0833, 2021). A site's number counts its element's sites in the structure's order.", "The remaining notes are on the crystal's structure and ground state.", "The gap in r²SCAN+rVV10 is typically 20 to 30% too narrow, by our tests."], "caution": "Some of these results are doubtful; see the notes after them.", "values": {"sites": {"Ba": {"Vzz_1e21_V_per_m2": -3.54, "asymmetry": 0.81, "Vzz_axis": "at 37° to its shortest bond (to Se)", "isotope": "137Ba", "quadrupole_coupling_size_MHz": 20.2, "highest_NQR_line_MHz": 11.2}, "P": {"Vzz_1e21_V_per_m2": 0.28, "asymmetry": 0.51}, "Se1": {"Vzz_1e21_V_per_m2": 45.6, "asymmetry": 0.03}, "Se2": {"Vzz_1e21_V_per_m2": 46.3, "asymmetry": 0.12}, "Se3": {"Vzz_1e21_V_per_m2": 45.5, "asymmetry": 0.08}}}, "structure": {"cell": {"a": 7.045, "b": 7.857, "c": 12.437, "beta": 123.68}, "sites": [["Ba", "4e", 0.2099, 0.0921, 0.2499], ["P", "4e", 0.1049, 0.6117, 0.0598], ["Se", "4e", 0.1455, 0.2022, 0.9633], ["Se", "4e", 0.2839, 0.7063, 0.9734], ["Se", "4e", 0.3257, 0.5175, 0.2571]], "relaxed_in": "r²SCAN+rVV10", "starting_structure": "a measured one from the Crystallography Open Database"}, "ground_state": {"method": "r²SCAN+rVV10", "program": "dft", "energy_above_hull_meV_per_atom": 0, "magnetic_order": "none"}, "notes_on_the_results": {"notes": ["Where the asymmetry is near 1, Vzz's sign and axis say little.", "The remaining notes are on the crystal's structure and ground state.", "Learned potentials relaxed some other structures of this formula and put them higher, and DFT didn't calculate them, so one may still be lower."]}, "run_times": {"this_property": ["r²SCAN+rVV10 single point with electric field gradients (20 atoms, 72 k-points): 13 s on 16 vCPUs (AMD EPYC)."]}}